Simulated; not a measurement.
{"series": "The ions of M(NtBu)Cl2, in the gas", "what_changes": "the central atom, M", "about": "These values are gathered from the members' own records, and the series may have further members that aren't given here. A pair of members is compared in the methods that have both. The methods disagree on it if two put it in opposite orders, each by more than any stated margin, and it's otherwise too close to tell if one is within that margin. Signs are counted likewise. A percentage is null where the mean size is within the margin. Agreement between methods doesn't show that they're right.", "quantities": [{"quantity": "the vertical ionisation energy, in eV", "methods_and_checks": ["Single points in PySCF, in a triple-zeta basis with diffuse functions (quadruple zeta for CCSD(T)), on ωB97X-D3(BJ) structures, with a shared spin–orbit shift and, unless the value is vertical, zero-point energy. A member may never have been made. The check that follows covers only the members that are marked as within it. On 24 measured vertical ionisation energies of transition metals' compounds (d⁰ and d¹⁰ halides and oxides, metallocenes and two carbonyls), ωB97M-V is off by a mean of 0.22 eV (2.3%), which passes the limit of 5% that was set beforehand, as do its trends."], "members": [{"member": "Nb(NtBu)Cl2", "ωB97M-V": 8.05, "PBE0-D3(BJ)": 7.98, "r²SCAN-D4": 7.92, "B2GP-PLYP-D3(BJ)": 7.86}, {"member": "Mo(NtBu)Cl2", "note": "In the reference determinant of B2GP-PLYP-D3(BJ), Mo(NtBu)Cl2⁺ at the neutral's structure is a mixture of spins (⟨S²⟩ is 0.96, against 0.75 for a pure doublet), which makes B2GP-PLYP-D3(BJ) less sure.", "ωB97M-V": 8.3, "PBE0-D3(BJ)": 8.15, "r²SCAN-D4": 7.9, "B2GP-PLYP-D3(BJ)": 8.1}], "agreement": {"margin": 0.05, "all methods": {"on_each_member's_sign": {"agree": 2, "disagree": 0}, "on_each_pair's_order": {"agree": 0, "disagree": 0, "too_close_to_tell": 1}}, "PBE0-D3(BJ) against ωB97M-V": {"on_each_member's_sign": {"agree": 2, "disagree": 0}, "on_each_pair's_order": {"agree": 1, "disagree": 0}, "mean_difference": -0.11, "mean_absolute_difference_as_percent_of_the_mean_size": 1.3, "mean_absolute_difference_in_changes_between_members_as_percent_of_their_mean_size": 32.0}, "r²SCAN-D4 against ωB97M-V": {"on_each_member's_sign": {"agree": 2, "disagree": 0}, "on_each_pair's_order": {"agree": 0, "disagree": 0, "too_close_to_tell": 1}, "mean_difference": -0.265, "mean_absolute_difference_as_percent_of_the_mean_size": 3.2, "mean_absolute_difference_in_changes_between_members_as_percent_of_their_mean_size": 108.0}, "B2GP-PLYP-D3(BJ) against ωB97M-V": {"on_each_member's_sign": {"agree": 2, "disagree": 0}, "on_each_pair's_order": {"agree": 1, "disagree": 0}, "mean_difference": -0.195, "mean_absolute_difference_as_percent_of_the_mean_size": 2.4, "mean_absolute_difference_in_changes_between_members_as_percent_of_their_mean_size": 4.0}}}, {"quantity": "the adiabatic ionisation energy, in eV", "methods_and_checks": ["Single points in PySCF, in a triple-zeta basis with diffuse functions (quadruple zeta for CCSD(T)), on ωB97X-D3(BJ) structures, with a shared spin–orbit shift and, unless the value is vertical, zero-point energy. A member may never have been made. Each ion has the lowest form that any start reached. Other isomers weren't searched for, and may lie lower. The check that follows covers only the members that are marked as within it. On 23 measured adiabatic ionisation energies of transition metals' compounds (small oxides, carbonyls, Cp compounds and three monofluorides), ωB97M-V is off by a mean of 0.22 eV (2.9%), which passes the limit of 5% that was set beforehand, as do its trends."], "members": [{"member": "Nb(NtBu)Cl2", "ωB97M-V": 7.66, "PBE0-D3(BJ)": 7.54, "r²SCAN-D4": 7.48, "B2GP-PLYP-D3(BJ)": 7.42}, {"member": "Mo(NtBu)Cl2", "ωB97M-V": 7.97, "PBE0-D3(BJ)": 7.83, "r²SCAN-D4": 7.63, "B2GP-PLYP-D3(BJ)": 7.7}], "agreement": {"margin": 0.05, "all methods": {"on_each_member's_sign": {"agree": 2, "disagree": 0}, "on_each_pair's_order": {"agree": 1, "disagree": 0}}, "PBE0-D3(BJ) against ωB97M-V": {"on_each_member's_sign": {"agree": 2, "disagree": 0}, "on_each_pair's_order": {"agree": 1, "disagree": 0}, "mean_difference": -0.13, "mean_absolute_difference_as_percent_of_the_mean_size": 1.7, "mean_absolute_difference_in_changes_between_members_as_percent_of_their_mean_size": 6.5}, "r²SCAN-D4 against ωB97M-V": {"on_each_member's_sign": {"agree": 2, "disagree": 0}, "on_each_pair's_order": {"agree": 1, "disagree": 0}, "mean_difference": -0.26, "mean_absolute_difference_as_percent_of_the_mean_size": 3.3, "mean_absolute_difference_in_changes_between_members_as_percent_of_their_mean_size": 51.6}, "B2GP-PLYP-D3(BJ) against ωB97M-V": {"on_each_member's_sign": {"agree": 2, "disagree": 0}, "on_each_pair's_order": {"agree": 1, "disagree": 0}, "mean_difference": -0.255, "mean_absolute_difference_as_percent_of_the_mean_size": 3.3, "mean_absolute_difference_in_changes_between_members_as_percent_of_their_mean_size": 9.7}}}, {"quantity": "the adiabatic electron affinity, in eV", "methods_and_checks": ["Single points in PySCF, in a triple-zeta basis with diffuse functions (quadruple zeta for CCSD(T)), on ωB97X-D3(BJ) structures, with a shared spin–orbit shift and, unless the value is vertical, zero-point energy. A member may never have been made. Each ion has the lowest form that any start reached. Other isomers weren't searched for, and may lie lower. The check that follows covers only the members that are marked as within it. On 36 measured adiabatic electron affinities of transition metals' compounds (mostly oxides and carbonyls, with only two halides), ωB97M-V is off by a mean of 0.20 eV (9.8%), which passes the limit of 12% that was set beforehand, as do its trends."], "members": [{"member": "Nb(NtBu)Cl2", "note": "The singlet of Nb(NtBu)Cl2⁻ lies too close to its triplet to be sure of its spin.", "ωB97M-V": 1.7, "PBE0-D3(BJ)": 1.64, "r²SCAN-D4": 1.57, "B2GP-PLYP-D3(BJ)": 1.48}, {"member": "Mo(NtBu)Cl2", "note": "The methods disagree on the spin of Mo(NtBu)Cl2⁻: the quartet is lower in PBE0-D3(BJ) and r²SCAN-D4, by up to 0.05 eV. The relaxed Mo(NtBu)Cl2⁻ is taken as the doublet in every method.", "ωB97M-V": 1.59, "PBE0-D3(BJ)": 1.36, "r²SCAN-D4": 1.36, "B2GP-PLYP-D3(BJ)": 1.55}], "agreement": {"margin": 0.05, "all methods": {"on_each_member's_sign": {"agree": 2, "disagree": 0}, "on_each_pair's_order": {"agree": 0, "disagree": 1}}, "PBE0-D3(BJ) against ωB97M-V": {"on_each_member's_sign": {"agree": 2, "disagree": 0}, "on_each_pair's_order": {"agree": 1, "disagree": 0}, "mean_difference": -0.145, "mean_absolute_difference_as_percent_of_the_mean_size": 8.8, "mean_absolute_difference_in_changes_between_members_as_percent_of_their_mean_size": 154.5}, "r²SCAN-D4 against ωB97M-V": {"on_each_member's_sign": {"agree": 2, "disagree": 0}, "on_each_pair's_order": {"agree": 1, "disagree": 0}, "mean_difference": -0.18, "mean_absolute_difference_as_percent_of_the_mean_size": 10.9, "mean_absolute_difference_in_changes_between_members_as_percent_of_their_mean_size": 90.9}, "B2GP-PLYP-D3(BJ) against ωB97M-V": {"on_each_member's_sign": {"agree": 2, "disagree": 0}, "on_each_pair's_order": {"agree": 0, "disagree": 1}, "mean_difference": -0.13, "mean_absolute_difference_as_percent_of_the_mean_size": 7.9, "mean_absolute_difference_in_changes_between_members_as_percent_of_their_mean_size": 163.6}}}, {"quantity": "the peak of the total cross section for ionisation by electrons, in Å²", "methods_and_checks": ["The binary-encounter-Bethe (BEB) model, on PySCF's Hartree–Fock orbitals with its threshold moved to DFT's ionisation energy, or on G₀W₀'s levels from ωB97X-D3(BJ). Both have core potentials beyond Ne. On 1 measured peak cross section of a transition metal's compound, BEB on Hartree–Fock's levels is off by 0.30 Å² (2.0%), but that is too few to judge."], "members": [{"member": "Nb(NtBu)Cl2", "BEB on Hartree–Fock's levels": 22.2, "BEB on G₀W₀'s levels": 25.4}, {"member": "Mo(NtBu)Cl2", "BEB on Hartree–Fock's levels": 22.0, "BEB on G₀W₀'s levels": 25.5}], "agreement": {"BEB on G₀W₀'s levels against BEB on Hartree–Fock's levels": {"on_each_member's_sign": {"agree": 2, "disagree": 0}, "on_each_pair's_order": {"agree": 0, "disagree": 1}, "mean_difference": 3.35, "mean_absolute_difference_as_percent_of_the_mean_size": 15.2, "mean_absolute_difference_in_changes_between_members_as_percent_of_their_mean_size": 150.0}}}, {"quantity": "the mean static electronic polarisability, in Å³", "methods_and_checks": ["ωB97M-V without its VV10 term, in PySCF, with all electrons in x2c-TZVPPall and diffuse functions. The polarisability is the electronic part alone, from the dipole in small static fields. The check that follows covers only the members that are marked as within it. On 16 measured polarisabilities (of hydrides, halides, three metallocenes and OsO4), ωB97M-V is off by a mean of 0.31 Å³ (3.6%), which passes the limit of 6% that was set beforehand, as do its trends."], "members": [{"member": "Nb(NtBu)Cl2", "ωB97M-V": 19.6}, {"member": "Mo(NtBu)Cl2", "ωB97M-V": 19.5}]}]}